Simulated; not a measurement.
{"formula": "TaVB", "space_group": "Pnma", "property": "electric field gradients and quadrupole couplings", "method": {"name": "r²SCAN", "program": "dft", "known_error": "In our tests on 74 crystals, 83 quadrupole couplings of various elements lay typically 10% from the measured ones, and within 25% four times in five, though small ones can be far off."}, "notes": ["The gradients are for atoms at rest. Vzz is the tensor's principal value of largest size. A coupling is the size of eQVzz/h, for the isotope's tabulated quadrupole moment Q (Stone, IAEA, INDC(NDS)-0833, 2021).", "Spin–orbit coupling is left out, which can move the gradients at and beside Ta. In our tests it moved some heavy elements' by next to nothing, and Bi's in Bi₂Se₃ by over half."], "caution": "Some of these results are doubtful; see the notes after them.", "values": {"sites": {"Ta": {"Vzz_1e21_V_per_m2": 7.01, "asymmetry": 0.05, "isotope": "181Ta", "quadrupole_coupling_size_MHz": 537, "highest_NQR_line_MHz": 115}, "V": {"Vzz_1e21_V_per_m2": 1.29, "asymmetry": 0.33, "isotope": "51V", "quadrupole_coupling_size_MHz": 1.63, "highest_NQR_line_MHz": 0.344}, "B": {"Vzz_1e21_V_per_m2": -0.3, "asymmetry": 0.49, "Vzz_axis": "at 50° to its shortest bond (to V)", "isotope": "11B", "quadrupole_coupling_size_MHz": 0.298, "highest_NQR_line_MHz": 0.155}}}, "structure": {"cell": {"a": 6.068, "b": 3.187, "c": 7.429}, "sites": [["Ta", "4c", 0.0389, 0.25, 0.1699], ["V", "4c", 0.1344, 0.25, 0.5559], ["B", "4c", 0.2589, 0.25, 0.8591]], "relaxed_in": "r²SCAN", "starting_structure": "a calculated one from the Alexandria database"}, "ground_state": {"method": "r²SCAN", "program": "dft", "energy_above_hull_meV_per_atom": 51, "magnetic_order": "none"}, "notes_on_the_results": {"notes": ["By Löwdin's projections, B's p orbital along the axis of Vzz holds 0.99 electrons, and the two across it 0.94 each on average. These counts move charge from anions to cations, so they compare only between sites with like neighbours, and to about 0.03 electron. In our tests an imbalance of under 0.2 electron followed the gradient poorly.", "At Ta and V, a coarser mesh of k-points may change the gradient by up to a quarter, or by 0.04 × 10²¹ V/m² where it is small."]}, "run_times": {"this_property": ["r²SCAN single point with electric field gradients (12 atoms, 1,344 k-points): 13 s on 16 vCPUs (AMD EPYC).", "r²SCAN single point with electric field gradients (12 atoms, 600 k-points): 17 s on 4 vCPUs (AMD EPYC).", "r²SCAN single point (12 atoms, 600 k-points): 34 s on 4 vCPUs (AMD EPYC).", "Together these used 6.9 vCPU-minutes."]}}